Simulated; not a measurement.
{"property": "hyperfine couplings of a paramagnetic defect, as ESR and ENDOR would see them", "host": "diamond", "formula": "C", "defect": "Mg on a site of C next to O on a site of C", "symbol": "Mg_C–O_C", "charge": -1, "spin_S": "1/2", "method": "Every coupling is calculated by DFT, and not measured, in the plane-wave PAW program VASP 6.6.1 (a patched build), with the tensors as in Szász, Hornos, Marsman and Gali (Phys. Rev. B 88, 075202). Each is under its method's name: the screened hybrid HSE06; DD-PBE0, an unscreened hybrid with a share of 1/ε∞ = 0.173 of exact exchange (with ε∞ from r²SCAN in our DFT code); the meta-GGA r²SCAN; or the GGA PBEsol. With less exact exchange a trapped carrier tends to spread further. The cell has 216 sites, on r²SCAN's lattice from our DFT code, with the Γ point alone, a cutoff of 405 eV and the PAW files C, Mg_pv and O. The starting structure and the spin came from an earlier search over sites, shapes and spins, in r²SCAN and HSE06 in our DFT code. HSE06 relaxed it at that spin, aiming at forces under 0.05 eV/Å. Each method was then made self-consistent at that one structure and spin, from HSE06's orbitals. The contact term includes VASP's perturbative term for the core's polarisation at C and O, which VASP finds with a GGA's potential in every method. It leaves out the frozen core's polarisation at Mg. The calculation is scalar-relativistic, with no spin–orbit coupling, and so has no g shift and no orbital term. It has no vibrations either. Nuclear spins, moments and abundances are from EasySpin's table, after Stone (IAEA INDC(NDS)-0658 and 0650).", "lab_check": "For nuclei other than transition-metal guests' own, the method passed its check against 73 measured couplings of 45 centres: HSE06's median error in a coupling's size was 7%, with 65 within 30%. DD-PBE0's was 7%, r²SCAN's 10% and PBEsol's 19%. HSE06's median error in 16 measured quadrupole couplings' sizes was 8%, and 58 of 71 centres had the point group of their source's model. Signs weren't checked, and many of the measured values were read from abstracts or from others' tables. Another 8 measured centres have no finished calculation.", "known_error": "In tests in HSE06 on a few centres, the largest coupling of the atom with the most spin changed by up to 7% in a cell twice as large (5 centres, in SiC, AlN, Si₃N₄ and HfO₂), by up to 3% with a higher cutoff and finer grids (9 centres), and by under 1% when relaxed further (10). In the first two of those tests, weaker couplings changed by up to 11% and 6%. All of those were at the Γ point. For five more centres in smaller cells of InGaZnO₄, In₂O₃ and ZnO, three of them at a mean-value point, the higher cutoff and finer grids changed none by over 4%. In narrower gaps the spin reaches further, and the errors are larger: for Se⁺ in Si, in PBEsol, 512 sites on a mesh changed the nearest Si's coupling by about 20%, and a weaker one by over a factor of two. Each PAW file was tested on a few small radicals or free ions, against all-electron X2C in PySCF in the same functional, with the coupling's operator by our own code. Each isotope below has VASP's error in a for the worst test with s-like spin, and for the worst with pure p or d spin, whose a comes from polarisation alone, where there was such a test. Those errors are percentages of the all-electron HSE06 value, and a positive one lies on the side away from zero. With p or d spin, much of r²SCAN's and PBEsol's difference from HSE06 in a is this error in the core's treatment, so b and the atoms' spins compare the functionals more fairly. The field gradients weren't tested in that way. Quadrupole couplings of B, Zn, Ga, Ge and In may be somewhat off. Searching 61 defects again, with three times the random moves, found a lower state at 7 of their 183 stable charges (4%).", "definitions": "Couplings are for H = S·A·I, with the state's whole spin S, and include the sign of the isotope's magnetic moment. The isotropic part a is the contact term. The axial part b is half of the dipolar principal value of largest size, so an axial tensor has a + 2b along its axis and a − b across it. At g = 2, 28.0 MHz splits a line by 1 mT. Vzz is the electric field gradient's principal value of largest size, and η is |Vxx − Vyy|/|Vzz|. In the methods other than HSE06, b and Vzz are from the principal values whose axes lie nearest to HSE06's. An atom's spin is the net spin, in electrons, of all the space that is nearer to it than to any other atom, so a vacancy's is shared among its neighbours. The parts by angular momentum are those within its PAW sphere, which misses much of a diffuse orbital and can take in some of a neighbour's. Places are in Å from the defect's middle. They and the axes are in the Cartesian frame of the primitive cell below. A small v is a vacancy.", "structure_in_HSE06": {"in_words": "One Mg lies on a 4-fold site of C, with 1 O at 1.75 Å and 10 C at 1.84 to 2.56 Å. One O lies 0.45 Å from a 4-fold site of C, with 2 C at 1.42 Å and 1 Mg at 1.75 Å. Those two atoms are 1.75 Å apart.", "atoms_as_element_x_y_z_spin": ["Mg -0.41 0.66 -0.41 0.01", "O 0.41 -0.66 0.41 0.09", "C 1.25 -1.25 -0.57 0.01", "C -0.57 -1.25 1.25 0.01", "C 0.51 1.73 -1.59 0.01", "C -1.59 1.73 0.51 0.01", "C -1.55 -0.35 -1.55 0.00", "C 1.38 0.88 1.38 0.66"]}, "spin_on_all_atoms_by_element": {"HSE06": {"C": 0.9, "Mg": 0.01, "O": 0.09}, "DD-PBE0": {"C": 0.9, "Mg": 0.01, "O": 0.09}, "r²SCAN": {"C": 0.91, "Mg": 0.01, "O": 0.09}, "PBEsol": {"C": 0.9, "Mg": 0.01, "O": 0.09}}, "isotopes": {"¹⁷O": {"I": "5/2", "γ/2π_MHz/T": -5.774, "Q_barn": -0.0256, "natural_abundance_percent": 0.038, "tests_on_radicals": {"with s-like spin": {"all_electron_a_in_HSE06_MHz": -275, "VASP's_error_percent": {"HSE06": 3, "r²SCAN": 15, "PBEsol": 6}}, "with pure p spin": {"all_electron_a_in_HSE06_MHz": -58.8, "VASP's_error_percent": {"HSE06": 5, "r²SCAN": 69, "PBEsol": 19}}, "VASP's_error_in_b_in_HSE06_percent": 2}}, "²⁵Mg": {"I": "5/2", "γ/2π_MHz/T": -2.608, "Q_barn": 0.199, "natural_abundance_percent": 10.0, "tests_on_radicals": {"with s-like spin": {"all_electron_a_in_HSE06_MHz": -177, "VASP's_error_percent": {"HSE06": 0, "r²SCAN": -6, "PBEsol": 0}}, "VASP's_error_in_b_in_HSE06_percent": 1}}, "¹³C": {"I": "1/2", "γ/2π_MHz/T": 10.708, "natural_abundance_percent": 1.07, "tests_on_radicals": {"with s-like spin": {"all_electron_a_in_HSE06_MHz": 288, "VASP's_error_percent": {"HSE06": 1, "r²SCAN": 9, "PBEsol": 5}}, "with pure p spin": {"all_electron_a_in_HSE06_MHz": 83.2, "VASP's_error_percent": {"HSE06": 5, "r²SCAN": 40, "PBEsol": 19}}, "VASP's_error_in_b_in_HSE06_percent": 3}}}, "about_the_shells": "No symmetry was imposed on the runs. The approximate point group has those of the crystal's operations that keep the nearby atoms within 0.07 Å (0.2 Å in a flexible network, if its bonds match), and the main spins and their couplings within 15%, in HSE06 or on a mesh if one was run. Spins and tensors are averaged over it, since the supercell and its k-point often have less symmetry than the defect. Where they split like nuclei by more than that, the group found is too low. A shell is the nuclei of one element that lie about as far from the defect's middle and whose principal values match within about 5% of the largest, by symmetry or by chance. Its values are their mean, and its place, neighbours and axis are those of one of them. Only the defect's own atoms, those with the most spin and the most strongly coupled are given, and none that lies nearly as close to the defect's image in the next cell. The values are for one frozen structure, whose spin can be gathered on fewer atoms than ESR finds. A real centre that hops or tunnels between like distortions shows their average, and one on another of the host's sites may differ.", "approximate_point_group": "Cs", "shells": [{"nucleus": "¹⁷O", "count": 1, "role": "the defect's own", "place_Å": "0.41 -0.66 0.41", "from_the_nearest_atom_with_the_most_spin_Å": 2.06, "neighbours": "2 C at 1.42 Å and 1 Mg at 1.75 Å", "spin_on_each_atom": {"HSE06": 0.09, "DD-PBE0": 0.09, "r²SCAN": 0.087, "PBEsol": 0.088}, "spin_in_its_sphere_in_HSE06": {"s": 0.02, "p": 0.057}, "isotropic_a_MHz": {"HSE06": -193, "DD-PBE0": -194, "r²SCAN": -196, "PBEsol": -197}, "core's_part_of_a_in_HSE06_MHz": 7.1, "axial_b_MHz": {"HSE06": -13.0, "DD-PBE0": -12.8, "r²SCAN": -12.6, "PBEsol": -11.5}, "principal_values_in_HSE06_MHz": [-219, -180, -180], "axis_of_b_in_HSE06": "0.48 0.73 0.48", "quadrupole_coupling_eQVzz/h_MHz": {"HSE06": -12.5, "DD-PBE0": -12.4, "r²SCAN": -12.5, "PBEsol": -11.9}, "η_in_HSE06": 0.65}, {"nucleus": "²⁵Mg", "count": 1, "role": "the defect's own", "place_Å": "-0.41 0.66 -0.41", "from_the_nearest_atom_with_the_most_spin_Å": 2.55, "neighbours": "1 O at 1.75 Å and 10 C at 1.84 to 2.56 Å", "spin_on_each_atom": {"HSE06": 0.008, "DD-PBE0": 0.008, "r²SCAN": 0.007, "PBEsol": 0.011}, "spin_in_its_sphere_in_HSE06": {"s": -0.001, "d": 0.002}, "isotropic_a_MHz": {"HSE06": 1.48, "DD-PBE0": 1.36, "r²SCAN": 1.44, "PBEsol": 0.47}, "axial_b_MHz": {"HSE06": -0.38, "DD-PBE0": -0.38, "r²SCAN": -0.33, "PBEsol": -0.38}, "principal_values_in_HSE06_MHz": [1.92, 1.79, 0.73], "axis_of_b_in_HSE06": "0.69 -0.19 0.69", "quadrupole_coupling_eQVzz/h_MHz": {"HSE06": 15.8, "DD-PBE0": 15.6, "r²SCAN": 15.3, "PBEsol": 14.5}, "η_in_HSE06": 0.17}, {"nucleus": "¹³C", "count": 1, "role": "the one with the most spin in HSE06", "place_Å": "1.38 0.88 1.38", "neighbours": "3 C at 1.48 to 1.50 Å and 1 Mg at 2.55 Å", "spin_on_each_atom": {"HSE06": 0.662, "DD-PBE0": 0.647, "r²SCAN": 0.66, "PBEsol": 0.572}, "spin_in_its_sphere_in_HSE06": {"s": 0.035, "p": 0.424}, "isotropic_a_MHz": {"HSE06": 152, "DD-PBE0": 140, "r²SCAN": 198, "PBEsol": 102}, "core's_part_of_a_in_HSE06_MHz": -93.2, "axial_b_MHz": {"HSE06": 77.8, "DD-PBE0": 76.6, "r²SCAN": 80.0, "PBEsol": 67.9}, "principal_values_in_HSE06_MHz": [308, 74.6, 74.0], "axis_of_b_in_HSE06": "0.57 0.60 0.57"}, {"nucleus": "¹³C", "count": 2, "place_Å": "3.04 2.49 1.24", "from_the_nearest_atom_with_the_most_spin_Å": 2.32, "neighbours": "4 C at 1.53 to 1.55 Å", "spin_on_each_atom": {"HSE06": 0.041, "DD-PBE0": 0.041, "r²SCAN": 0.042, "PBEsol": 0.04}, "spin_in_its_sphere_in_HSE06": {"s": 0.006, "p": 0.023}, "isotropic_a_MHz": {"HSE06": 44.1, "DD-PBE0": 42.9, "r²SCAN": 46.9, "PBEsol": 38.3}, "core's_part_of_a_in_HSE06_MHz": -4.11, "axial_b_MHz": {"HSE06": 4.91, "DD-PBE0": 4.88, "r²SCAN": 5.06, "PBEsol": 4.63}, "principal_values_in_HSE06_MHz": [53.9, 39.3, 39.0], "axis_of_b_in_HSE06": "0.61 0.60 0.52"}, {"nucleus": "¹³C", "count": 1, "place_Å": "3.03 0.68 3.03", "from_the_nearest_atom_with_the_most_spin_Å": 2.34, "neighbours": "4 C at 1.53 to 1.55 Å", "spin_on_each_atom": {"HSE06": 0.025, "DD-PBE0": 0.025, "r²SCAN": 0.026, "PBEsol": 0.025}, "spin_in_its_sphere_in_HSE06": {"s": 0.004, "p": 0.013}, "isotropic_a_MHz": {"HSE06": 26.7, "DD-PBE0": 26.1, "r²SCAN": 28.9, "PBEsol": 24.2}, "core's_part_of_a_in_HSE06_MHz": -2.38, "axial_b_MHz": {"HSE06": 3.06, "DD-PBE0": 3.04, "r²SCAN": 3.13, "PBEsol": 2.88}, "principal_values_in_HSE06_MHz": [32.8, 24.0, 23.3], "axis_of_b_in_HSE06": "0.62 0.47 0.62"}, {"nucleus": "¹³C", "count": 2, "place_Å": "0.35 1.62 2.15", "from_the_nearest_atom_with_the_most_spin_Å": 1.48, "neighbours": "4 C at 1.48 to 1.55 Å", "spin_on_each_atom": {"HSE06": -0.001, "DD-PBE0": 0.001, "r²SCAN": -0.005, "PBEsol": 0.007}, "spin_in_its_sphere_in_HSE06": {"s": -0.004, "p": -0.016}, "isotropic_a_MHz": {"HSE06": -27.0, "DD-PBE0": -24.9, "r²SCAN": -27.1, "PBEsol": -19.1}, "core's_part_of_a_in_HSE06_MHz": 2.91, "axial_b_MHz": {"HSE06": 1.28, "DD-PBE0": 1.35, "r²SCAN": 1.31, "PBEsol": 1.47}, "principal_values_in_HSE06_MHz": [-29.1, -27.4, -24.4], "axis_of_b_in_HSE06": "-0.46 0.61 0.64"}, {"nucleus": "¹³C", "count": 1, "place_Å": "2.13 -0.18 2.13", "from_the_nearest_atom_with_the_most_spin_Å": 1.5, "neighbours": "4 C at 1.50 to 1.56 Å", "spin_on_each_atom": {"HSE06": -0.008, "DD-PBE0": -0.006, "r²SCAN": -0.011, "PBEsol": 0.0}, "spin_in_its_sphere_in_HSE06": {"s": -0.004, "p": -0.017}, "isotropic_a_MHz": {"HSE06": -22.5, "DD-PBE0": -20.2, "r²SCAN": -21.8, "PBEsol": -13.4}, "core's_part_of_a_in_HSE06_MHz": 3.32, "axial_b_MHz": {"HSE06": -0.75, "DD-PBE0": -0.81, "r²SCAN": -0.67, "PBEsol": -0.94}, "principal_values_in_HSE06_MHz": [-24.0, -22.5, -21.0]}, {"nucleus": "¹³C", "count": 2, "place_Å": "0.35 3.37 3.92", "from_the_nearest_atom_with_the_most_spin_Å": 3.7, "neighbours": "4 C at 1.53 to 1.54 Å", "spin_on_each_atom": {"HSE06": 0.01, "DD-PBE0": 0.011, "r²SCAN": 0.011, "PBEsol": 0.011}, "spin_in_its_sphere_in_HSE06": {"s": 0.002, "p": 0.006}, "isotropic_a_MHz": {"HSE06": 11.9, "DD-PBE0": 12.0, "r²SCAN": 13.3, "PBEsol": 12.6}, "core's_part_of_a_in_HSE06_MHz": -0.94, "axial_b_MHz": {"HSE06": 1.46, "DD-PBE0": 1.46, "r²SCAN": 1.54, "PBEsol": 1.41}, "principal_values_in_HSE06_MHz": [14.9, 10.6, 10.4], "axis_of_b_in_HSE06": "-0.49 0.62 0.61"}], "agreement_between_methods": {"about": "Each is against HSE06. The overlap is 1 − Σ|s − s′|/Σ(|s| + |s′|) over all atoms, and is 1 where their spins are the same. The counts and the mean are over the shells above that have a principal value of 5 MHz or more in HSE06, and the mean is of the changes' sizes, in the principal value whose axis lies nearest to that of HSE06's largest.", "DD-PBE0": {"overlap_of_the_atoms'_spins": 0.98, "shells_with_the_same_sign_of_a": "7 of 7", "same_strongest_shell": true, "mean_change_in_the_largest_principal_value_percent": 4}, "r²SCAN": {"overlap_of_the_atoms'_spins": 0.98, "shells_with_the_same_sign_of_a": "7 of 7", "same_strongest_shell": true, "mean_change_in_the_largest_principal_value_percent": 6}, "PBEsol": {"overlap_of_the_atoms'_spins": 0.9, "shells_with_the_same_sign_of_a": "7 of 7", "same_strongest_shell": true, "mean_change_in_the_largest_principal_value_percent": 16}}, "host_crystal": {"space_group": "Fd-3m", "primitive_cell_Å": ["0.0000 1.7799 -1.7799", "-1.7799 -1.7799 0.0000", "0.0000 1.7799 1.7799"], "supercell_matrix": [[-3, 0, 3], [-3, 0, -3], [-3, -6, -3]], "nearest_image_Å": 10.7}, "run_times": ["a rough start in PBEsol or PBEsol+U, an HSE06 relaxation, and the couplings in HSE06 and then in the three other methods, in VASP (216 atoms): 1,978 s on 16 vCPUs (AMD EPYC)."]}